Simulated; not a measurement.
{"formula": "Li3BiI6", "space_group": "C2", "property": "band gap", "method": {"name": "HSE06, without phonons or spin–orbit coupling, but for the values that name the coupling", "program": "dft", "known_error": "In our tests on 56 compounds of Tl, Pb or Bi, HSE06 without spin–orbit coupling missed the measured gap by 0.5 eV on average, and was usually too wide."}, "notes": ["HSE06's band edges were sought on its k-mesh, at points where the ground state's bands lie at or near their edges, and where its own levels pointed to a narrower gap. So a place that symmetry doesn't fix is usually taken from those bands, and is only rough.", "The change that spin–orbit coupling makes to the gap is from HSE06 made self-consistent with it.", "In our tests on 16 gaps under 4 eV, HSE06 with the coupling was 0.2 eV narrower than measured on average, and it can be 1 eV narrower in an ionic crystal.", "Coordinates of k are in the reciprocal axes of the conventional cell."], "structure": {"cell": {"a": 7.403, "b": 12.886, "c": 7.391, "beta": 109.22}, "sites": [["Li", "2a", 0, 0, 0], ["Li", "2a", 0, 0.3424, 0], ["Li", "2b", 0, 0.5187, 0.5], ["Bi", "2a", 0, 0.6691, 0], ["I", "4c", 0.2462, 0.5001, 0.2569], ["I", "4c", 0.2394, 0.1666, 0.2495], ["I", "4c", 0.2461, 0.3425, 0.7556]], "relaxed_in": "r²SCAN+rVV10", "starting_structure": "a calculated one, made by putting other elements into a structure from the Materials Project or the Crystallography Open Database and relaxing it with the learned potential PET-OMat"}, "values": {"band_gap_eV": 3.29, "gap_type": "indirect", "valence_top_at": "near k = (0.21, 0.17, 0.14)", "conduction_bottom_at": "zone-boundary point k = (0.5, 0.5, −0.5)", "least_direct_gap_eV": 3.44, "least_direct_gap_at": "near k = (0.22, 0, 0.26)", "band_gap_with_spin_orbit_eV": 2.35, "least_direct_gap_with_spin_orbit_eV": 2.46}, "ground_state": {"method": "r²SCAN+rVV10", "program": "dft", "energy_above_hull_meV_per_atom": 8, "band_gap_eV": 2.91, "band_gap_with_spin_orbit_eV": 2.02, "magnetic_order": "none"}, "run_times": {"this_property": ["HSE06 single point with band energies, 2 runs (10 atoms): 20 s (3×3×3 k-mesh, bands at 11 k-points) and 27 s (18 k-points, bands at 5 k-points) on 16 vCPUs.", "HSE06+SOC single point with band energies (10 atoms, 18 k-points, bands at 5 k-points): 5.9 min on 16 vCPUs (Intel Xeon).", "Together these used 1.8 vCPU-hours."]}}